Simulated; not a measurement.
{"formula": "FeSe2", "space_group": "Pnnm", "property": "doping limits", "method": {"name": "r²SCAN supercells of the charged native defects, at one k-point, corrected for their size, and set against HSE06's band edges", "program": "VASP 6.6.1, with our DFT code for the band edges and the permittivity, and pydefect 0.10.1 for the correction", "known_error": "Where two crystals' limits differed by 0.75 eV or more, the one with the lower value had reached the higher measured carrier density in 26 of 26 p-type pairs, mostly against three oxides, and 36 of 47 n-type ones, and in wide gaps the limits can be too hopeful by 0.7 eV or more."}, "notes": ["A limit is the Fermi level at which the first of these native defects costs nothing, and says nothing of whether a dopant dissolves or is shallow."], "values": {"host_band_gap_eV": 1.59, "p_type_limit_above_valence_band_eV": -0.07, "n_type_limit_below_conduction_band_eV": 0.32, "growth_for_these_limits": "the only one that competing phases leave"}, "structure": {"cell": {"a": 4.783, "b": 5.759, "c": 3.583}, "sites": [["Fe", "2a", 0, 0, 0], ["Se", "4g", 0.2133, 0.3697, 0]], "relaxed_in": "r²SCAN", "starting_structure": "a measured one from the Crystallography Open Database"}, "ground_state": {"method": "r²SCAN", "program": "our DFT code", "energy_above_hull_meV_per_atom": 21, "magnetic_order": "none"}, "notes_on_the_results": {"notes": ["The limits are from vacancies of Fe and Se; the vacancy of a whole Se₂ group; interstitial Fe and Se; the antisites Fe on Se and Se on Fe. Net charges are in brackets, with any spin. The elements' usual charges are no guide here, so each is taken with its electrons paired at growing charges of both signs, up to one that is too great for it, and beyond 4 only as far as its ions' full charges lead. Unpaired electrons are tried where one of those states has a level for them. A listed state needn't be the defect's stable one anywhere in the gap, and at a high charge may include carriers that the host traps beside it. High spins are tried on an added Fe atom, but seldom on those around a defect. A defect that rebuilds its bonds in a way that wasn't calculated may cost less, which would make a limit too hopeful. No group was calculated as an interstitial. The supercell has 48 atoms, and its images lie 9.6 Å apart. There, at one mean-value k-point, away from Γ, VASP relaxed 127 defect structures with PBEsol, and then, with r²SCAN, each defect's best at each charge that it held. A relaxation stops, often at its first step in the second functional, once it is predicted to gain under 4 meV more in the first or 8 meV in the second, and that gain is counted. One that runs out of steps may have up to 50 meV left. The size correction (after Kumagai and Oba) uses a static permittivity of 18 to 27 by axis.", "Aligned by the mean electrostatic potential, HSE06's valence-band top lies 0.50 eV below r²SCAN's, and its conduction-band bottom 0.34 eV above r²SCAN's, whose gap is 0.76 eV with the supercell's settings. HSE06 may make the gap of a non-magnetic compound of Fe far too wide, as it does that of pyrite, FeS₂, by over 1 eV, and the limits then too deep. The chemical potentials are bounded by the crystal's competing phases, calculated in our DFT code with r²SCAN at 0 K. Any lower form of its own formula is ignored. These energies put the crystal 21 meV per atom above its competing phases of other formulas, which is within the functional's error, so it is taken as level with them, which narrows the chemical potentials' range or fixes them.", "p-type limit: −0.07 eV, counted from the valence-band top into the gap, and so inside the band. Only with the Fermi level there would the Fe vacancy (2+, spin 1) cost nothing. By HSE06's edges that is too near the edge to tell whether p-type doping is hindered. This is with chemical potentials, counted from the elements at 0 K, of −0.97 eV for Fe and 0.00 eV for Se, in equilibrium with elemental Se and solid Fe₄Se₅ from our own calculations. The limit depends on how stable solid Fe₄Se₅ really is, for which only a predicted structure was used.", "In that growth, with the Fermi level at the valence-band top, the formation energies, in the order in which the donors would pin it, are 0.13 eV for the Fe vacancy (2+, spin 1), 0.41 eV for the Fe vacancy (3+, spin 3/2), 1.06 eV for Se on Fe (3+, spin 1/2), 1.66 eV for Se on Fe (4+, spin 1), 0.53 eV for the Fe vacancy (+, spin 1/2), 1.87 eV for interstitial Fe (3+, spin 5/2), 1.36 eV for Se on Fe (2+), 3.64 eV for interstitial Fe (4+), 2.19 eV for interstitial Fe (2+, spin 2), 5.05 eV for interstitial Se (4+), 3.78 eV for the Se vacancy (2+), 4.30 eV for interstitial Se (2+), 4.58 eV for Fe on Se (2+), 2.79 eV for interstitial Fe (+, spin 3/2), 3.31 eV for the Se vacancy (+, spin 1/2), 3.38 eV for Fe on Se (+, spin 1/2) and 4.90 eV for interstitial Se (+, spin 1/2). Where a defect costs more at a greater charge, by these energies it never takes that charge with the Fermi level in the gap. Around the Fe vacancy (2+, spin 1), its 6 nearest Se (at first 2.37 Å away) move about 0.05 Å outwards.", "n-type limit: 0.32 eV, counted from the conduction-band bottom into the gap. With the Fermi level there, the Fe vacancy (2−) costs nothing. This is in the same growth. The limit depends on how stable solid Fe₄Se₅ really is, for which only a predicted structure was used.", "In that growth, with the Fermi level at the conduction-band bottom, the formation energies, in the order in which the acceptors would pin it, are −0.65 eV for the Fe vacancy (2−), 0.08 eV for the Fe vacancy (−, spin 1/2), 1.94 eV for the Se vacancy (4−, spin 1), 1.69 eV for the Se vacancy (3−, spin 3/2), 1.64 eV for the Se vacancy (2−, spin 1), 3.46 eV for the Se₂ vacancy (4−, spin 2), 3.64 eV for Fe on Se (4−), 2.97 eV for interstitial Fe (3−, spin 1/2), 3.67 eV for the Se₂ vacancy (3−, spin 1/2), 3.85 eV for Fe on Se (3−, spin 1/2), 2.81 eV for Fe on Se (2−, spin 2), 3.35 eV for interstitial Fe (2−), 4.27 eV for the Se₂ vacancy (2−, spin 2), 2.34 eV for the Se vacancy (−, spin 1/2), 2.90 eV for interstitial Fe (−, spin 1/2), 2.91 eV for Fe on Se (−, spin 3/2) and 4.76 eV for the Se₂ vacancy (−, spin 1/2). Where a defect costs more at a greater charge, by these energies it never takes that charge with the Fermi level in the gap. Around the Fe vacancy (2−), its 6 nearest Se (at first 2.37 Å away) move about 0.05 Å outwards.", "The Fe vacancy (4+), the Se vacancy (4+), the Se vacancy (3+), the Se₂ vacancy (2+), the Se₂ vacancy (+), Fe on Se (4+) and Fe on Se (3+) are left out, since each doesn't hold that charge here, and takes electrons from the valence band or from distant atoms. The Fe vacancy (4−), the Fe vacancy (3−), interstitial Fe (4−), interstitial Se (2−), interstitial Se (−), Se on Fe (2−) and Se on Fe (−) are left out, since each doesn't hold that charge here, and gives electrons to the conduction band or to distant atoms. Whether a defect holds a charge was tested only in PBEsol or r²SCAN, so a state that is left out might be held with the Fermi level between r²SCAN's band edge and HSE06's. Both limits lie beyond r²SCAN's own band edges, so such a state could pin the Fermi level sooner. A hole or an electron in a wide orbital that is made of a band's own states is taken to move with that band's edge from r²SCAN to HSE06. The formation energies above include that change, which is 0.50 eV for the Fe vacancy (3+, spin 3/2), 1.00 eV for the Se vacancy (2+), 0.50 eV for the Se vacancy (+, spin 1/2), 1.00 eV for interstitial Fe (4+), 1.00 eV for interstitial Se (4+), 0.50 eV for Se on Fe (4+, spin 1), 0.67 eV for the Se vacancy (4−, spin 1), 0.34 eV for the Se vacancy (3−, spin 3/2), 0.67 eV for interstitial Fe (2−), 0.67 eV for interstitial Fe (3−, spin 1/2) and 0.34 eV for Fe on Se (2−, spin 2).", "The remaining notes are on the crystal's structure and ground state.", "At its size, the gap in r²SCAN is typically 20 to 40% too narrow, by our tests, and can be under half the real one."]}, "run_times": {"this_property": ["Our DFT code, r²SCAN single point (6 atoms, 90 k-points): 5 s on 4 vCPUs (AMD EPYC).", "Our DFT code, HSE06 single point with band energies (6 atoms, 192 k-points, bands at 8 k-points): 1.9 min on 16 vCPUs (AMD EPYC).", "Our DFT code, r²SCAN single point with band energies (6 atoms, 250 k-points, bands at 4 k-points): 8 s on 4 vCPUs (AMD EPYC).", "Our DFT code, r²SCAN DFPT Γ-point phonons, permittivity and Born charges with their ground state (6 atoms, 240 k-points, further k-points of its own for the field's response): 24 s on 16 vCPUs (AMD EPYC).", "pydefect, finite-size charge corrections, 188 runs: 1 to 4 s each on 4 vCPUs (AMD EPYC), summing to 6.7 min.", "Its runs, timed or not, include those on the perfect crystal, and any on an element, but not those behind its hull of competing phases."]}}